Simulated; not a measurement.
{"formula": "Ti2Pt2Cu2InAl", "space_group": "P-4m2", "property": "relaxed structure and formation energy", "method": {"name": "r²SCAN", "program": "dft", "known_error": "On alloys and other crystals with few anions or none in our tests, it missed measured formation enthalpies by 0.05 eV per atom and volumes by 1.5% on average. Its competing phases and elements may have used any of our builds. Put on one zero, their energies agreed within 0.13 meV per atom in nine of ten, but about one magnetic run in fifty ended in another state."}, "notes": ["A learned potential took the relaxation's first steps, and DFT finished it. No distortion of lower symmetry was looked for, except any that an order of spins or orbitals brings, so the crystal may be unstable against one.", "The values with spin–orbit coupling rest on a further run, with no atom moved. All the others leave it out.", "The hull is built from a list of measured and predicted phases of these elements, in the same method. Most of those were relaxed by a learned potential and then loosely by DFT, which in a few left the potential's cell as it was.", "In our tests the cohesive energies of 22 transition metals missed by 0.4 eV per atom on average, and a compound carries its elements' errors in proportion.", "The states at the Fermi level are averaged over about 0.1 eV.", "A label such as Ti1 counts that element's sites, in the structure's order.", "Our list of phases has no other structure of this formula, so none was compared."], "structure": {"cell": {"a": 4.341, "c": 6.388}, "sites": [["Ti", "1a", 0, 0, 0], ["Ti", "1c", 0.5, 0.5, 0.5], ["Pt", "2g", 0, 0.5, 0.271], ["Cu", "2g", 0, 0.5, 0.7305], ["In", "1b", 0.5, 0.5, 0], ["Al", "1d", 0, 0, 0.5]], "relaxed_in": "r²SCAN", "before_relaxation": {"source": "a calculated one from the Open Quantum Materials Database", "space_group": "P-4m2", "cell": {"a": 4.401, "c": 6.333}, "sites": [["Ti", "1a", 0, 0, 0], ["Ti", "1c", 0.5, 0.5, 0.5], ["Pt", "2g", 0, 0.5, 0.2708], ["Cu", "2g", 0, 0.5, 0.7337], ["In", "1b", 0.5, 0.5, 0], ["Al", "1d", 0, 0, 0.5]]}}, "values": {"formation_energy_eV_per_atom": -0.659, "energy_above_hull_meV_per_atom": 6, "cohesive_energy_eV_per_atom": 4.97, "band_gap_eV": 0.0, "states_at_fermi_level_per_eV_per_atom": 0.42, "unenhanced_sommerfeld_coefficient_mJ_per_K2_per_mol_of_atoms": 0.98, "density_g_per_cm3": 10.41, "volume_Å3_per_atom": 15.05, "magnetic_order": "none", "formation_energy_with_spin_orbit_eV_per_atom": -0.654, "band_gap_with_spin_orbit_eV": 0.0, "states_at_fermi_level_with_spin_orbit_per_eV_per_atom": 0.41, "dimensions_of_bonding": 3, "is_polar": false, "nearest_neighbours_Å": {"Pt–Al": 2.62, "Ti–Cu": 2.62, "Ti–Pt": 2.62, "Cu–In": 2.77}, "neighbours": {"Ti1": "4 Cu at 2.77 Å, 4 Pt at 2.78 Å and 4 In at 3.07 Å", "Ti2": "4 Pt at 2.62 Å, 4 Cu at 2.62 Å, 4 Al at 3.07 Å and 2 In at 3.19 Å", "Pt": "4 Ti (2 at 2.62 and 2 at 2.78 Å), 2 Al at 2.62 Å, 2 In at 2.78 Å and 5 Cu (1 at 2.94 and 4 at 3.07 Å)", "Cu": "4 Ti (2 at 2.62 and 2 at 2.77 Å), 2 Al at 2.62 Å, 2 In at 2.77 Å and 5 Pt (1 at 2.94 and 4 at 3.07 Å)", "In": "4 Cu at 2.77 Å, 4 Pt at 2.78 Å and 6 Ti (4 at 3.07 and 2 at 3.19 Å)", "Al": "4 Pt at 2.62 Å, 4 Cu at 2.62 Å and 4 Ti at 3.07 Å"}, "lowest_mixture_of_other_formulas": [{"formula": "TiPtCuAl", "space_group": "F-43m", "share_of_atoms": 0.5, "formation_energy_eV_per_atom": -0.77, "structure_is_from": "OQMD"}, {"formula": "Ti2Pt2In", "space_group": "P4_2/mnm", "share_of_atoms": 0.273, "formation_energy_eV_per_atom": -0.87, "structure_is_by_analogy": true}, {"formula": "Cu", "share_of_atoms": 0.125}, {"formula": "Ti2In5", "space_group": "P4/mbm", "share_of_atoms": 0.055, "formation_energy_eV_per_atom": -0.251, "structure_is_from": "the Materials Project"}, {"formula": "PtIn2", "space_group": "Fm-3m", "share_of_atoms": 0.047, "formation_energy_eV_per_atom": -0.608, "structure_is_from": "the Materials Project"}], "energy_above_that_mixture_meV_per_atom": 6}, "notes_on_the_results": {"notes": ["The formation energy is relative to ω-Ti (lower in r²SCAN than its usual form), fcc Pt, fcc Cu, tetragonal In and fcc Al.", "No lower state came from starting with parallel or opposed spins."]}, "run_times": {"relaxation_and_ground_state": ["The learned potential PET-MAD, first guess at the structure, which DFT may not use (8 atoms): 11 s on 4 vCPUs (Intel Xeon).", "r²SCAN single point, 9 runs: from 9 s (8 atoms, 256 k-points, light settings) to 45 s (16 atoms, 128 k-points, spin-polarised, light settings) on 4 vCPUs (AMD EPYC), summing to 3.9 min.", "r²SCAN single point (16 atoms, 128 k-points, spin-polarised, light settings): 37 s on 16 vCPUs (AMD EPYC).", "r²SCAN relaxation (8 atoms, 294 k-points, 5 steps): 14 s on 4 vCPUs (AMD EPYC).", "r²SCAN single point with band energies (8 atoms, 384 k-points, bands at 186 k-points): 35 s on 4 vCPUs (AMD EPYC).", "r²SCAN single point with density of states (8 atoms, 245 k-points, 1,960-point k-mesh for the density of states): 22 s on 4 vCPUs (AMD EPYC).", "r²SCAN+SOC single point with density of states (8 atoms, 245 k-points, 1,960-point k-mesh for the density of states): 27 s on 16 vCPUs (AMD EPYC).", "Together these used 38 vCPU-minutes."]}}